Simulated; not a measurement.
{"material": "AgMg(110) on TaSi₂(0001) (C40 structure)", "family": "metal films on silicides and a germanide", "design": {"metal": "AgMg(110)", "substrate": "TaSi2(0001)"}, "interface": "AgMg(110) on TaSi₂(0001) (C40 structure)", "metal_structure": "caesium chloride", "model": "A clean film on a clean face, at 0 K. It is strained to a common cell with at least six of its atoms to a layer, and never to a smaller one or a multiple of that, even where the two lattices match, so it usually meets the face at many different sites. The work of adhesion is the work to part them, or twice the metal's surface energy if that is less. The contact angle follows from it by the Young–Dupré equation.", "method": "r²SCAN+rVV10 with PAW at 450 eV, in the DFT code. The learned potential PET-MAD searched for the face's reconstruction and the film's placing, and DFT relaxed the lowest that it found, with the ceramic's lower half held and the film's outer layers rigid. There is no dipole correction. Each material's crystal and surface energy, and an insulator's band edges, were calculated once beforehand, and aren't among this design's timed runs.", "check_against_measurements": {"summary": "No measurement of wetting was found for these crystals, so the values are unchecked. On insulating oxides and halides, the same method's changes were 0.73 J/m² off, against 0.84 for predicting none.", "properties": {}}, "warnings": ["The film is perfectly ordered, and none of its elements is let gather at a face. Its contact angle is only formal."], "work_of_adhesion_J_per_m2": 2.18, "work_to_part_J_per_m2": 2.33, "work_to_part_before_sides_relax_J_per_m2": 2.45, "work_to_part_by_PET_MAD_J_per_m2": 2.11, "given_back_as_sides_relax_J_per_m2": {"film": 0.07, "ceramic": 0.06}, "contact_angle_degrees": 0, "metal_surface_energy_J_per_m2": 1.09, "ceramic_surface_energy_mean_of_both_faces_J_per_m2": 2.76, "first_layer_above_highest_ceramic_atom_angstrom": 2.25, "first_layer_to_nearest_ceramic_atom": {"Ag–Ta": {"least_angstrom": 2.92, "mean_angstrom": 3.0, "film_atoms": 5, "film_atoms_near_the_least": 5, "near_means_within_angstrom": 0.35}, "Ag–Si": {"least_angstrom": 2.58, "mean_angstrom": 2.69, "film_atoms": 5, "film_atoms_near_the_least": 5, "near_means_within_angstrom": 0.35}, "Mg–Ta": {"least_angstrom": 2.92, "mean_angstrom": 3.03, "film_atoms": 5, "film_atoms_near_the_least": 5, "near_means_within_angstrom": 0.35}, "Mg–Si": {"least_angstrom": 2.72, "mean_angstrom": 2.75, "film_atoms": 5, "film_atoms_near_the_least": 5, "near_means_within_angstrom": 0.35}}, "in_the_top_angstrom_of_a_cell_of_the_bare_face": "2 Si and 1 Ta", "area_angstrom2": 78.7, "film_principal_strains": [0.0252, 0.0045], "angle_as_laid_between_film_shortest_in_plane_bond_and_face_shortest_repeat_degrees": 25.3, "k_mesh": [5, 2, 1], "crystals": ["TaSi₂ is indexed in P6422, with a = 4.767 Å, c = 6.556 Å, as DFT relaxed it. It started from the Crystallography Open Database's entry 1532207, which PET-MAD relaxed first.", "AgMg is indexed in Pm-3m, with a = 3.288 Å, as DFT relaxed it. It started from the Crystallography Open Database's entry 1509456, which PET-MAD relaxed first."], "structure_relaxed_by_PET_MAD": {"cell_angstrom": [[4.767, 0.0, 0.0], [0.0, 16.512, 0.0], [0.0, 0.0, 31.4]], "elements": ["Ta", "Ta", "Ta", "Ta", "Si", "Si", "Si", "Si", "Si", "Si", "Si", "Si", "Ta", "Ta", "Ta", "Ta", "Si", "Si", "Si", "Si", "Si", "Si", "Si", "Si", "Ta", "Ta", "Ta", "Ta", "Si", "Si", "Si", "Si", "Si", "Si", "Si", "Si", "Ta", "Ta", "Ta", "Ta", "Si", "Si", "Si", "Si", "Si", "Si", "Si", "Si", "Ta", "Ta", "Ta", "Ta", "Si", "Si", "Si", "Si", "Si", "Si", "Si", "Si", "Ta", "Ta", "Ta", "Ta", "Si", "Si", "Si", "Si", "Si", "Si", "Si", "Si", "Mg", "Mg", "Mg", "Mg", "Mg", "Ag", "Ag", "Ag", "Ag", "Ag", "Mg", "Mg", "Mg", "Mg", "Mg", "Ag", "Ag", "Ag", "Ag", "Ag", "Mg", "Mg", "Mg", "Mg", "Mg", "Ag", "Ag", "Ag", "Ag", "Ag", "Mg", "Mg", "Mg", "Mg", "Mg", "Ag", "Ag", "Ag", "Ag", "Ag"], "positions_angstrom": [[2.385, 0.001, 5.676], [0.001, 4.129, 5.676], [2.385, 8.257, 5.676], [0.001, 12.385, 5.676], [0.022, 1.412, 5.501], [2.405, 5.54, 5.501], [0.022, 9.668, 5.501], [2.405, 13.796, 5.501], [2.365, 2.716, 5.5], [4.748, 6.844, 5.5], [2.365, 10.972, 5.5], [4.748, 15.1, 5.5], [3.576, 2.064, 7.782], [1.192, 6.192, 7.782], [3.576, 10.32, 7.782], [1.192, 14.448, 7.782], [1.261, 3.483, 7.76], [3.644, 7.611, 7.76], [1.261, 11.739, 7.76], [3.644, 15.867, 7.76], [1.124, 0.645, 7.76], [3.507, 4.773, 7.76], [1.124, 8.901, 7.76], [3.507, 13.029, 7.76], [1.192, 2.064, 9.962], [3.575, 6.192, 9.962], [1.192, 10.32, 9.962], [3.575, 14.448, 9.962], [3.632, 0.655, 9.962], [1.249, 4.783, 9.962], [3.632, 8.911, 9.962], [1.249, 13.039, 9.962], [3.518, 3.473, 9.962], [1.134, 7.601, 9.962], [3.518, 11.729, 9.962], [1.134, 15.857, 9.962], [2.374, -0.002, 12.154], [-0.005, 4.126, 12.149], [2.384, 8.254, 12.152], [-0.003, 12.383, 12.151], [-0.003, 1.316, 12.153], [2.385, 5.444, 12.157], [0.011, 9.566, 12.154], [2.384, 13.701, 12.153], [2.377, 2.809, 12.155], [-0.002, 6.936, 12.156], [2.38, 11.065, 12.153], [-0.011, 15.196, 12.155], [3.566, 2.057, 14.342], [1.193, 6.196, 14.344], [3.58, 10.313, 14.331], [1.183, 14.448, 14.339], [1.246, 3.477, 14.321], [3.638, 7.61, 14.334], [1.256, 11.732, 14.324], [3.625, 15.87, 14.34], [1.119, 0.647, 14.332], [3.513, 4.772, 14.328], [1.142, 8.897, 14.346], [3.507, 13.032, 14.325], [1.123, 2.068, 16.435], [3.61, 6.186, 16.436], [1.251, 10.324, 16.439], [3.535, 14.439, 16.438], [3.48, 0.663, 16.617], [1.261, 4.77, 16.535], [3.642, 8.907, 16.573], [1.117, 13.051, 16.566], [3.476, 3.466, 16.566], [1.23, 7.582, 16.63], [3.667, 11.712, 16.551], [1.178, 15.869, 16.56], [6.979, 8.895, 18.955], [7.1, 12.243, 18.88], [7.251, 15.546, 19.003], [7.261, 18.805, 18.98], [7.057, 22.174, 18.99], [4.565, 10.476, 18.965], [4.855, 13.99, 19.026], [4.884, 17.096, 18.911], [4.775, 20.554, 18.784], [4.635, 23.773, 19.051], [4.72, 8.928, 21.306], [4.726, 12.221, 21.236], [4.73, 15.545, 21.31], [4.753, 18.844, 21.209], [4.711, 22.1, 21.266], [7.17, 10.597, 21.208], [7.051, 13.846, 21.225], [7.126, 17.198, 21.255], [7.112, 20.476, 21.231], [7.07, 23.789, 21.246], [7.105, 8.923, 23.575], [7.105, 12.225, 23.575], [7.105, 15.528, 23.575], [7.105, 18.83, 23.575], [7.105, 22.133, 23.575], [4.721, 10.574, 23.576], [4.721, 13.877, 23.576], [4.721, 17.179, 23.576], [4.721, 20.481, 23.576], [4.721, 23.784, 23.576], [4.721, 8.923, 25.9], [4.721, 12.225, 25.9], [4.721, 15.528, 25.9], [4.721, 18.83, 25.9], [4.721, 22.133, 25.9], [7.105, 10.574, 25.9], [7.105, 13.877, 25.9], [7.105, 17.179, 25.9], [7.105, 20.481, 25.9], [7.105, 23.784, 25.9]]}, "structure_relaxed_by_DFT": {"cell_angstrom": [[4.767, 0.0, 0.0], [0.0, 16.512, 0.0], [0.0, 0.0, 31.4]], "elements": ["Ta", "Ta", "Ta", "Ta", "Si", "Si", "Si", "Si", "Si", "Si", "Si", "Si", "Ta", "Ta", "Ta", "Ta", "Si", "Si", "Si", "Si", "Si", "Si", "Si", "Si", "Ta", "Ta", "Ta", "Ta", "Si", "Si", "Si", "Si", "Si", "Si", "Si", "Si", "Ta", "Ta", "Ta", "Ta", "Si", "Si", "Si", "Si", "Si", "Si", "Si", "Si", "Ta", "Ta", "Ta", "Ta", "Si", "Si", "Si", "Si", "Si", "Si", "Si", "Si", "Ta", "Ta", "Ta", "Ta", "Si", "Si", "Si", "Si", "Si", "Si", "Si", "Si", "Mg", "Mg", "Mg", "Mg", "Mg", "Ag", "Ag", "Ag", "Ag", "Ag", "Mg", "Mg", "Mg", "Mg", "Mg", "Ag", "Ag", "Ag", "Ag", "Ag", "Mg", "Mg", "Mg", "Mg", "Mg", "Ag", "Ag", "Ag", "Ag", "Ag", "Mg", "Mg", "Mg", "Mg", "Mg", "Ag", "Ag", "Ag", "Ag", "Ag"], "positions_angstrom": [[2.385, 0.001, 5.676], [0.001, 4.129, 5.676], [2.385, 8.257, 5.676], [0.001, 12.385, 5.676], [0.022, 1.412, 5.501], [2.405, 5.54, 5.501], [0.022, 9.668, 5.501], [2.405, 13.796, 5.501], [2.365, 2.716, 5.5], [4.748, 6.844, 5.5], [2.365, 10.972, 5.5], [4.748, 15.1, 5.5], [3.576, 2.064, 7.782], [1.192, 6.192, 7.782], [3.576, 10.32, 7.782], [1.192, 14.448, 7.782], [1.261, 3.483, 7.76], [3.644, 7.611, 7.76], [1.261, 11.739, 7.76], [3.644, 15.867, 7.76], [1.124, 0.645, 7.76], [3.507, 4.773, 7.76], [1.124, 8.901, 7.76], [3.507, 13.029, 7.76], [1.192, 2.064, 9.962], [3.575, 6.192, 9.962], [1.192, 10.32, 9.962], [3.575, 14.448, 9.962], [3.632, 0.655, 9.962], [1.249, 4.783, 9.962], [3.632, 8.911, 9.962], [1.249, 13.039, 9.962], [3.518, 3.473, 9.962], [1.134, 7.601, 9.962], [3.518, 11.729, 9.962], [1.134, 15.857, 9.962], [2.375, -0.001, 12.147], [-0.004, 4.129, 12.145], [2.392, 8.258, 12.15], [0.002, 12.386, 12.148], [-0.0, 1.319, 12.159], [2.393, 5.451, 12.165], [0.019, 9.57, 12.161], [2.389, 13.701, 12.161], [2.368, 2.809, 12.16], [-0.004, 6.937, 12.166], [2.38, 11.068, 12.161], [-0.016, 15.198, 12.161], [3.568, 2.062, 14.345], [1.193, 6.197, 14.356], [3.585, 10.317, 14.342], [1.181, 14.451, 14.347], [1.248, 3.494, 14.337], [3.653, 7.615, 14.354], [1.267, 11.738, 14.344], [3.625, 15.877, 14.361], [1.104, 0.642, 14.339], [3.51, 4.763, 14.347], [1.144, 8.894, 14.363], [3.504, 13.026, 14.348], [1.075, 2.077, 16.422], [3.64, 6.176, 16.438], [1.306, 10.331, 16.446], [3.508, 14.443, 16.45], [3.363, 0.696, 16.655], [1.331, 4.797, 16.584], [3.665, 8.896, 16.609], [1.077, 13.063, 16.599], [3.385, 3.433, 16.597], [1.311, 7.577, 16.668], [3.738, 11.708, 16.587], [1.198, 15.879, 16.588], [7.002, 8.898, 18.961], [7.101, 12.252, 18.871], [7.202, 15.542, 19.015], [7.256, 18.799, 18.971], [7.038, 22.197, 18.998], [4.562, 10.489, 18.95], [4.828, 13.966, 19.005], [4.824, 17.053, 18.805], [4.753, 20.567, 18.694], [4.657, 23.822, 18.959], [4.724, 8.928, 21.263], [4.732, 12.22, 21.211], [4.748, 15.56, 21.257], [4.768, 18.847, 21.106], [4.725, 22.107, 21.184], [7.154, 10.606, 21.204], [7.08, 13.843, 21.227], [7.145, 17.2, 21.248], [7.13, 20.475, 21.207], [7.093, 23.802, 21.25], [7.114, 8.929, 23.521], [7.114, 12.232, 23.521], [7.114, 15.534, 23.521], [7.114, 18.836, 23.521], [7.114, 22.139, 23.521], [4.731, 10.58, 23.521], [4.731, 13.883, 23.521], [4.731, 17.185, 23.521], [4.731, 20.488, 23.521], [4.731, 23.79, 23.521], [4.731, 8.929, 25.846], [4.731, 12.232, 25.846], [4.731, 15.534, 25.846], [4.731, 18.836, 25.846], [4.731, 22.139, 25.846], [7.114, 10.58, 25.846], [7.114, 13.883, 25.846], [7.114, 17.185, 25.846], [7.114, 20.488, 25.846], [7.114, 23.79, 25.846]]}, "work_of_adhesion_is_capped": "The calculated work to part is larger than the metal's own work of cohesion, so the work of adhesion is the latter. The work to part is the interface's, and a margin of under about 0.1 J/m² doesn't settle which would break first.", "run_times": ["search of a film's placings with PET-MAD (112 atoms): 65 s on 16 vCPUs (AMD EPYC).", "r²SCAN+rVV10 relaxation of a slab, 5 runs (40 to 112 atoms): 44 to 273 s each on 16 vCPUs (AMD EPYC, Intel Xeon)."]}